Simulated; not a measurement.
{"formula": "KAu(IO3)4", "space_group": "C2", "property": "surface energy and band edges", "of": {"face": "(1 1 -2)", "terminations": ["O, with O at 1.24 Å, O at 1.46 Å, IO (out of I3O) at 1.71 Å, KIO at 1.96 Å, Au (out of AuO2) at 2.49 Å and O at 3.33 Å beneath it as cut", "2 O (out of AuO2), with 2 I (out of I3O) at 0.84 Å, O at 1.52 Å, O at 1.76 Å, O at 2.13 Å, O at 2.26 Å, O at 2.37 Å and AuO2 at 3.35 Å beneath it as cut"]}, "method": {"name": "r²SCAN on a slab", "program": "dft"}, "notes": ["The cut isn't flat, but goes round some atoms.", "The cut breaks 12.5 K–O (2.76 to 3.47 Å) bonds per nm², for the two new faces together.", "The slab's two sides differ, so its energy and stress are their means, and any pair of numbers is in the order of the terminations.", "The slab is bare and stoichiometric. A learned potential (PET-OMat) chose its cut.", "The values leave out spin–orbit coupling.", "The remaining notes are on the crystal's structure and ground state.", "In our tests on compounds of Rh, Ir, Pd, Pt or Au with oxygen or a halogen, the gap in r²SCAN was typically 30 to 50% narrower than HSE06's, which may itself be too wide."], "caution": "Some of these results are doubtful; see the notes after them.", "values": {"mean_surface_energy_J_per_m2": null, "ionisation_energy_eV": null, "electron_affinity_eV": null}, "structure": {"cell": {"a": 13.477, "b": 5.485, "c": 8.373, "beta": 108.96}, "sites": [["K", "2a", 0, -0.008, 0], ["Au", "2b", 0, 0.8187, 0.5], ["I", "4c", 0.1533, 0.506, 0.3423], ["I", "4c", 0.1786, 0.5553, 0.8341], ["O", "4c", 0.0263, 0.4297, 0.1983], ["O", "4c", 0.1029, 0.8366, 0.7308], ["O", "4c", 0.1177, 0.82, 0.4043], ["O", "4c", 0.15, 0.3466, 0.5291], ["O", "4c", 0.1984, 0.1473, 0.1888], ["O", "4c", 0.1962, 0.6819, 0.0409]], "relaxed_in": "r²SCAN", "starting_structure": "a calculated one from the Materials Project", "slab": {"atoms": 108, "thickness_A": 20.0, "surface_cell": {"a": 7.28, "b": 12.11, "gamma": 87.1}}}, "ground_state": {"method": "r²SCAN", "program": "dft", "energy_above_hull_meV_per_atom": 0, "magnetic_order": "none"}, "notes_on_the_results": {"notes": ["As cut, the slab has an electric field inside, from a polar cut or from charge that passes between its sides, and it wasn't relaxed. Another termination of this face needn't have one. Such a field tilts a slab's levels, and makes its energy depend on its thickness. So its figures are unreliable, and none is given as a value."], "on_the_method": {"known_error": "None applies, since it gives no value."}}, "run_times": {"this_property": ["The learned potential PET-OMat, first guess at the structure, which DFT may not use (18 atoms): 10 s on 4 vCPUs (Intel Xeon).", "The learned potential PET-OMat, screening and relaxations of candidate slabs, 5 runs (at most 128 atoms): from 96 s (1 face) to 19 min (13 faces) on 16 vCPUs (AMD EPYC), summing to 33 min.", "r²SCAN single point, 13 runs: from 22 s (54 atoms, 12 k-points, cell with vacuum) to 23 min (180 atoms, 24 k-points, cell with vacuum) on 16 vCPUs, summing to 51 min.", "r²SCAN single point, 5 runs: from 30 s (18 atoms, 48 k-points) to 50 s (36 atoms, 6 k-points, cell with vacuum) on 4 vCPUs (Intel Xeon), summing to 3.2 min.", "r²SCAN relaxation in a fixed cell, 3 runs (cell with vacuum): from 37 s (54 atoms, 6 k-points, 6 steps) to 71 s (72 atoms, 3 k-points, 10 steps) on 16 vCPUs (Intel Xeon), summing to 2.5 min.", "r²SCAN single point with band energies (54 atoms, 12 k-points, bands at 22 k-points, cell with vacuum): 1.7 min on 16 vCPUs (Intel Xeon).", "r²SCAN single point with band energies, 2 runs (18 atoms, bands at 1 k-point): 27 s (36 k-points) and 27 s (30 k-points) on 4 vCPUs (Intel Xeon).", "HSE06 single point with band energies (18 atoms, 36 k-points, bands at 3 k-points): 70 s on 16 vCPUs (Intel Xeon).", "HSE06 single point (36 atoms, 6 k-points, cell with vacuum): 2.2 min on 16 vCPUs (Intel Xeon).", "Together these used 25 vCPU-hours.", "These runs were for 6 cuts of its faces together."]}}